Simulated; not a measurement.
{"formula": "BaReO4", "space_group": "I4_1/a", "property": "magnetic ordering temperature, exchange couplings and magnons", "method": {"name": "r²SCAN fit to collinear orders' energies, with a classical Monte Carlo", "program": "The DFT code and UppASD 6.0.2", "known_error": "On insulators in our tests, it came within a quarter of the measured ordering temperature for 8 of 17, and was mostly too high."}, "notes": ["These values belong to the calculated collinear order, which may well not be the real one, and another order would have others.", "The couplings are from the energies of collinear orders, with the relaxed crystal held. 12 runs were made, in cells of up to 24 atoms. The k-meshes have 48 to 125 points.", "The model leaves out anisotropy, which can hold a collinear order against a small gain.", "The Curie–Weiss temperature is much rougher than an ordering temperature, and can have the wrong sign where couplings compete.", "A coupling's neighbours are the number of such pairs that an atom of its first site has, on average.", "With the same couplings, quantum spins S would have mean-field and Curie–Weiss temperatures (S + 1)/S times as large as these classical ones.", "The values leave out spin–orbit coupling.", "The remaining notes are on the crystal's structure and ground state.", "The magnetic orders were compared without spin–orbit coupling, which is strong on Re, and can change which is lowest.", "r²SCAN can choose the wrong magnetic order, or give one to a crystal that really has none."], "caution": "Some of these results are doubtful; see the notes after them.", "structure": {"origin_choice": 2, "cell": {"a": 5.698, "c": 12.553}, "sites": [["Ba", "4a", 0, 0.25, 0.125], ["Re", "4b", 0, 0.25, 0.625], ["O", "16f", 0.1198, 0.0031, 0.693]], "relaxed_in": "r²SCAN", "starting_structure": "a calculated one, made by putting other elements into a structure from the Materials Project or the Crystallography Open Database and relaxing it with the learned potential PET-OMat"}, "values": {"neel_temperature_K": null, "mean_field_temperature_K": null, "curie_weiss_temperature_K": 0.56, "model_keeps_the_order": false, "magnon_bandwidth_meV": null, "mean_spins_with_what_they_induce_μB": {"Re": 1.0}, "chief_couplings": [{"pair": "Re–Re", "distance_Å": 4.24, "neighbours": 4, "spins": "25% opposed", "J_meV": 0.62}, {"pair": "Re–Re", "distance_Å": 5.7, "neighbours": 4, "spins": "half opposed", "J_meV": -0.02}, {"pair": "Re–Re", "distance_Å": 7.1, "neighbours": 4, "spins": "75% opposed", "J_meV": -0.13}, {"pair": "Re–Re", "distance_Å": 7.46, "neighbours": 8, "spins": "half opposed", "J_meV": 0.01}, {"pair": "Re–Re", "distance_Å": 8.06, "neighbours": 4, "spins": "opposed", "J_meV": -0.45}]}, "ground_state": {"method": "r²SCAN", "program": "dft", "energy_above_hull_meV_per_atom": 21, "magnetic_order": "antiferromagnetic"}, "notes_on_the_results": {"notes": ["They are fitted to E = −Σ J e·e over pairs of unit vectors, so a positive J favours parallel spins. There are 5 couplings, out to 8.1 Å, which take in those of longer bonds. The fit has no separate term for one bond within that reach, at 7.10 Å, so its coupling is either missing or taken in by others. The fit misses the energies by 0.00 meV per spin, where those energies span 3.5 meV per spin.", "All of one atom's couplings add up to: Re +3.28 meV. In such a sum each counts as positive where it favours this order. In the model, parallel spins lie 1.6 meV per spin above this order, with the structure held.", "Cooled in UppASD, the model ends in a spiral or canted state, 0.03 meV per spin below this order. That gain is 1.9% of the cooled state's energy. In that state the Re–Re pairs at 4.24 Å that are opposed in this order have a mean cosine of +0.25, and the Re–Re pairs at 4.24 Å that are parallel in this order have a mean cosine of +0.67.", "In a classical Monte Carlo (UppASD) the cooled state orders at 7.3 K, against 13 K in mean field. Since that state isn't the collinear order that was calculated, neither of its temperatures is given as a value.", "The remaining notes are on the crystal's structure and ground state.", "Without a U, the gap in r²SCAN of a compound with moments on an open d shell can be several times too narrow."]}, "run_times": {"this_property": ["r²SCAN single point, 10 runs (24 atoms, spin-polarised): from 14 s (75 k-points) to 34 s (48 k-points) on 16 vCPUs (Intel Xeon), summing to 3.6 min.", "r²SCAN single point, 2 runs (12 atoms, 5×5×5 k-mesh, spin-polarised): 13 to 20 s each on 4 vCPUs (Intel Xeon).", "UppASD, classical Heisenberg Monte Carlo temperature scan with the model's ground state (4 spins and 48 couplings per cell, supercells of some thousands of spins): 26 s on 16 vCPUs (AMD EPYC).", "Together these used 66 vCPU-minutes."]}}